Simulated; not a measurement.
{"formula": "Pb4V2O4(Se2O5)(SeO3)4", "space_group": "Fdd2", "property": "each d shell's own U and V, and the gap and moments with them", "method": {"name": "linear response for U and V, starting from the crystal as relaxed in r²SCAN", "program": "dft", "settings": {"element": "V"}, "run_in": "PBEsol+U+V", "as_run": ["The DFT code calculated U and V by linear response in PBEsol, without spin and with no atom moved, and repeated that until they were self-consistent."], "by_quantity": ["band gap: PBEsol with its own U and V"], "in_general": "U, the repulsion within a d shell, and V, that with the ligands' p shells, come from their occupations' response to shifted levels, self-consistently in PBEsol, on the ground state's structure and magnetic order. A U belongs to its functional and orbitals, here the 2+ ions'. Gaps missed measured ones by 0.7 eV on average. A 3d oxide's valence top can be falsely O p, as in LiCoO₂. The DFT code calculates the states, their responses and each U and V. Our own scripts take means, gaps and orbitals' shares from its outputs, and the middle of any V that it gives only as a range.", "caveats": ["U and V are calculated, but the orbitals on which they act were chosen here partly for giving gaps nearer to some measured ones, perhaps including this crystal's."]}, "notes": ["The DFT code calculated U and V by linear response in PBEsol, without spin and with no atom moved, and repeated that until they were self-consistent."], "values": {"mean_U_by_linear_response_in_eV": 6.9, "mean_V_to_the_ligands_by_linear_response_in_eV": 1.46, "band_gap_by_PBEsol+U+V_in_eV": 3.21, "largest_moment_of_an_atom_by_PBEsol+U+V_in_μB": 0, "d_share_of_the_valence-band_top_by_PBEsol+U+V_in_%": 1}, "structure": {"cell": {"a": 12.318, "b": 25.007, "c": 13.1}, "sites": [["Pb", "16b", 0.1047, 0.2106, 0], ["Pb", "16b", 0.1172, 0.1306, 0.7175], ["V", "16b", 0.11, 0.1324, 0.2564], ["Se", "16b", 0.0972, 0.0599, 0.9587], ["Se", "16b", 0.1075, 0.4495, 0.7252], ["Se", "16b", 0.1188, 0.0292, 0.5074], ["O", "8a", 0, 0, 0.4443], ["O", "16b", 0.0146, 0.4268, 0.5337], ["O", "16b", 0.0281, 0.404, 0.7908], ["O", "16b", 0.0458, 0.208, 0.5627], ["O", "16b", 0.046, 0.0582, 0.8387], ["O", "16b", 0.0598, 0.0564, 0.6112], ["O", "16b", 0.0636, 0.1671, 0.1602], ["O", "16b", 0.0692, 0.2251, 0.8038], ["O", "16b", 0.0723, 0.1563, 0.3949], ["O", "16b", 0.0737, 0.3296, 0.4644], ["O", "16b", 0.0858, 0.3698, 0.205]], "relaxed_in": "r²SCAN", "starting_structure": "a measured one from the Crystallography Open Database"}, "notes_on_the_results": {"notes": ["U: V 6.90 eV. V: V–O 1.61 eV at 1.63 Å and 1.40 eV at 1.98 Å, with 1.27 to 1.59 eV at lengths between.", "Raising the d levels of one V atom drives electrons out of its shell at 0.475 per eV with the potential held, and at 0.119 once the other electrons have responded. U is roughly the difference of those two rates' reciprocals.", "Occupations of the natural d orbitals, out of 1: V, 3.06 electrons, 0.38, 0.36, 0.30, 0.27, 0.22 of each spin.", "Band gap: U and V give 3.21 eV, the same U alone gives 2.90 eV, and plain PBEsol gives 2.32 eV.", "Within 0.3 eV of the k-mesh's band edges, the valence band is 72% O p, 9% Se p and 18% other orbitals, and the conduction band 37% V d, 27% Se p, 17% O p and 19% other orbitals. Here d is counted on the 2+ ions' orbitals, and the other orbitals are all the rest, such as s bands and the other cations' empty shells."]}, "run_times": {"this_calculation": ["PBEsol+U+V self-consistent Hubbard parameters by DFPT with ground states and bands (66 atoms, 2 k-points, 2-point q-mesh): 26 min on 60 vCPUs (AMD EPYC)."]}}